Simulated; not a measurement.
{"formula": "Mg2TaN3", "space_group": "C2/m", "property": "doping limits", "method": {"name": "r²SCAN supercells of the charged native defects, at one k-point, corrected for their size, and set against HSE06's band edges", "program": "VASP 6.6.1, with our DFT code for the band edges and the permittivity, and pydefect 0.10.1 for the correction", "known_error": "Where two crystals' limits differed by 0.75 eV or more, the one with the lower value had reached the higher measured carrier density in 26 of 26 p-type pairs, mostly against three oxides, and 36 of 47 n-type ones, and in wide gaps the limits can be too hopeful by 0.7 eV or more."}, "notes": ["The limits are from vacancies of Mg, Ta and N; interstitial Mg, Ta and N; the antisites N on Mg, N on Ta, Mg on N, Ta on N, Ta on Mg and Mg on Ta. Net charges are in brackets, with any spin. With its electrons paired, each is taken at its usual charges, or, if it has none, at growing charges of both signs, up to one that is too great for it, and beyond 4 only as far as its ions' full charges lead. Unpaired electrons are tried where one of those states has a level for them. A listed state needn't be the defect's stable one anywhere in the gap, and at a high charge may include carriers that the host traps beside it. The supercell has 96 atoms, and its images lie 10.7 Å apart. There, at one mean-value k-point, away from Γ, VASP relaxed 144 defect structures with PBEsol, and then, with r²SCAN, each defect's best at each charge that it held. A relaxation stops, often at its first step in the second functional, once it is predicted to gain under 4 meV more in the first or 8 meV in the second, and that gain is counted. One that runs out of steps may have up to 50 meV left. The size correction (after Kumagai and Oba) uses a static permittivity of 22 to 81 by axis.", "A limit is the Fermi level at which the first of these native defects costs nothing, and says nothing of whether a dopant dissolves or is shallow.", "The remaining notes are on the crystal's structure and ground state.", "The gap in r²SCAN is typically 20 to 30% too narrow, by our tests."], "structure": {"cell": {"a": 5.35, "b": 9.251, "c": 5.351, "beta": 109.64}, "sites": [["Mg", "2a", 0, 0, 0], ["Mg", "2d", 0, 0.5, 0.5], ["Mg", "4g", 0, 0.3372, 0], ["Ta", "4h", 0, 0.168, 0.5], ["N", "4i", 0.2308, 0, 0.7377], ["N", "8j", 0.2479, 0.1743, 0.2672]], "relaxed_in": "r²SCAN", "starting_structure": "a guess, made by putting other elements into another crystal's structure, and relaxing or resizing it with learned potentials"}, "values": {"host_band_gap_eV": 2.13, "p_type_limit_above_valence_band_eV": 1.08, "n_type_limit_below_conduction_band_eV": 0.02, "growth_for_these_limits": "the best for each doping"}, "ground_state": {"method": "r²SCAN", "program": "our DFT code", "energy_above_hull_meV_per_atom": 0, "magnetic_order": "none"}, "notes_on_the_results": {"notes": ["Aligned by the mean electrostatic potential, HSE06's valence-band top lies 0.52 eV below r²SCAN's, and its conduction-band bottom 0.08 eV above r²SCAN's, whose gap is 1.54 eV with the supercell's settings. These values leave out spin–orbit coupling, which narrows the ground state's gap by 0.03 eV. The chemical potentials are bounded by the crystal's competing phases, calculated in our DFT code with r²SCAN at 0 K, and by N₂ at 1000 K and 1 bar, with free energies from CODATA and the NIST-JANAF tables. Any lower form of its own formula is ignored.", "p-type limit: 1.08 eV, counted from the valence-band top into the gap. With the Fermi level there, Ta on Mg (3+) costs nothing. This is in the growth that favours p-type doping most, with chemical potentials, counted from the elements at 0 K, of −0.85 eV for Mg, −3.15 eV for Ta and −1.03 eV for N, in equilibrium with N₂ gas at 1000 K and 1 bar and solid Mg₃N₂ from the Materials Project.", "In that growth, with the Fermi level at the valence-band top, the formation energies, in the order in which the donors would pin it, are −3.25 eV for Ta on Mg (3+), −2.37 eV for the N vacancy (3+), −1.23 eV for the N vacancy (2+, spin 1/2), −1.10 eV for Ta on Mg (2+, spin 1/2), −2.07 eV for Ta on N (8+), −1.25 eV for Ta on N (7+, spin 1/2), 0.81 eV for Mg on N (4+, spin 1/2), 1.44 eV for Mg on N (5+), 1.54 eV for interstitial Ta (5+), 2.28 eV for Ta on N (6+), 0.48 eV for the N vacancy (+), 2.05 eV for interstitial N (4+, spin 1/2), 1.81 eV for Mg on N (3+), 4.14 eV for Ta on N (5+, spin 1/2), 2.55 eV for interstitial N (3+), 1.70 eV for interstitial Mg (2+), 3.73 eV for N on Mg (3+), 2.82 eV for interstitial N (2+, spin 1/2), 5.88 eV for Ta on N (4+), 7.62 eV for Ta on N (3+, spin 1/2), 5.27 eV for N on Mg (2+, spin 1/2), 3.63 eV for interstitial N (+, spin 1), 9.47 eV for Ta on N (2+, spin 1) and 5.73 eV for N on Mg (+). Where a defect costs more at a greater charge, by these energies it never takes that charge with the Fermi level in the gap. Ta on Mg (3+) has 6 N at 2.10 to 2.13 Å, where Mg had 6 N at 2.21 Å.", "n-type limit: 0.02 eV, counted from the conduction-band bottom into the gap. With the Fermi level there, Mg on Ta (3−) costs nothing. By HSE06's edges that is too near the edge to tell whether n-type doping is hindered. This is in the growth that favours n-type doping most, with chemical potentials, counted from the elements at 0 K, of 0.00 eV for Mg, −0.49 eV for Ta and −2.48 eV for N, in equilibrium with elemental Mg and solid MgTa₂N₃ from the Materials Project.", "In that growth, with the Fermi level at the conduction-band bottom, the formation energies, in the order in which the acceptors would pin it, are −0.05 eV for Mg on Ta (3−), 3.64 eV for the Ta vacancy (5−), 2.27 eV for the Mg vacancy (2−), 5.54 eV for the Ta vacancy (4−, spin 1/2), 10.53 eV for N on Ta (6−), 9.44 eV for N on Ta (5−, spin 1/2), 9.97 eV for N on Ta (4−), 7.63 eV for N on Mg (3−), 9.85 eV for N on Ta (3−, spin 1/2), 8.41 eV for N on Mg (2−, spin 1/2), 10.28 eV for N on Ta (2−), 5.65 eV for interstitial N (−), 8.99 eV for N on Mg (−, spin 1) and 10.98 eV for N on Ta (−, spin 1/2). Where a defect costs more at a greater charge, by these energies it never takes that charge with the Fermi level in the gap. Mg on Ta (3−) has 6 N at 2.20 Å, where Ta had 6 N at 2.09 to 2.12 Å.", "N on Ta (2+) and N on Ta (+) are left out, since each doesn't hold that charge here, and takes electrons from the valence band or from distant atoms. Mg on N (+), the N vacancy (3−), the N vacancy (−), the N vacancy (2−), interstitial N (3−), interstitial N (2−), N on Mg (5−), N on Mg (4−), N on Ta (8−), N on Ta (7−), Mg on N (−), Ta on N (2−) and Ta on N (−) are left out, since each doesn't hold that charge here, and gives electrons to the conduction band or to distant atoms. Whether a defect holds a charge was tested only in PBEsol or r²SCAN, so a state that is left out might be held with the Fermi level between r²SCAN's band edge and HSE06's. The n-type limit lies beyond r²SCAN's own band edge, so such a state could pin the Fermi level sooner. A hole or an electron in a wide orbital that is made of a band's own states is taken to move with that band's edge from r²SCAN to HSE06. The formation energies above include that change, which is 1.03 eV for Mg on N (5+), 0.08 eV for Ta on Mg (2+, spin 1/2) and 0.52 eV for the Ta vacancy (4−, spin 1/2)."]}, "run_times": {"this_property": ["Our DFT code, r²SCAN single point (12 atoms, 84 k-points): 6 s on 4 vCPUs (AMD EPYC).", "Our DFT code, HSE06 single point with band energies (12 atoms, 84 k-points, bands at 2 k-points): 51 s on 16 vCPUs (AMD EPYC).", "Our DFT code, r²SCAN single point with band energies (12 atoms, 180 k-points, bands at 4 k-points): 6 s on 4 vCPUs (AMD EPYC).", "Our DFT code, r²SCAN DFPT Γ-point phonons, permittivity and Born charges with their ground state (12 atoms, 5×5×5 k-mesh, further k-points of its own for the field's response): 26 s on 16 vCPUs (AMD EPYC).", "pydefect, finite-size charge corrections, 186 runs: 2 to 5 s each on 4 vCPUs, summing to 8.4 min.", "Its runs, timed or not, include those on the perfect crystal, and any on an element, but not those behind its hull of competing phases."]}}